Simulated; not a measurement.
{"formula": "LaYPd5Ge2", "space_group": "P4/mmm", "property": "optical response and colour of a metal", "method": {"name": "r²SCAN", "program": "dft", "known_error": "In our tests on 21 metals, its reflectance near 633 nm missed the measured one by 4 percentage points in the median, but by 19 to 28 in copper, TiN and AuAl₂, and in an earlier test by 38 in VN."}, "notes": ["The spectrum is that of independent particles, without local fields or spin–orbit coupling. The free electrons' damping isn't calculated, but taken as 0.1 eV. The transitions between bands are smeared by 0.1 eV, and their lifetimes, which would smooth peaks and dips, are left out.", "A reflectance is a flat surface's at normal incidence, and the colour is that of its mirror reflection in daylight. They and ε are means over polarisations. The film is free-standing and has that mean ε, and the sunlight is AM1.5G. The sphere is far smaller than the wavelength, and a value for a range is a mean over photon energy.", "r²SCAN misplaces the f levels of La, so the transitions from or to them are unreliable.", "The lowest plasmon is taken as the first energy at which ε₁ rises through zero with an ε₂ under 2, or under 5 if that zero is sharp. The strongest peak of energy loss can lie far higher. Over 8 eV ε₁ often grazes zero, so the plasmon can be many eV wide, and another zero could have counted. Its energy hasn't been tested against measurement."], "values": {"unscreened_plasma_energy_of_free_electrons_eV": 3.58, "least_unscreened_plasma_energy_over_polarisations_eV": 3.44, "polarisation_of_plasmon_and_onset": "none, as they are those of the mean ε", "lowest_plasmon_eV": 12.83, "interband_onset_eV": null, "reflectance_percent": {"450 nm": 47, "550 nm": 61, "633 nm": 60, "650 nm": 60}, "permittivity_at_633_nm": {"ε1": -2.8, "ε2": 27}, "interband_ε2": {"0.5 eV": 42, "0.75 eV": 46, "1 eV": 25, "1.25 eV": 26, "1.5 eV": 27, "2 eV": 25, "3 eV": 10, "5 eV": 7.5}, "plasmonic_quality_−ε1/ε2_at_633_nm": 0.1, "colour_CIELAB": {"L*": 82, "a*": -5, "b*": 11, "C*": 12}, "sunlight_absorbed_by_an_opaque_piece_percent": 43, "daylight_through_a_10_nm_film_percent": 22, "width_of_hyperbolic_range_eV": 0.0, "absorption_of_a_small_sphere_in_water_um2_per_um3": {"400 to 700 nm": 19, "700 to 1350 nm": 4.8}, "mean_interband_ε2_from_800_to_2500_nm": 33}, "structure": {"cell": {"a": 4.261, "c": 9.132}, "sites": [["La", "1a", 0, 0, 0], ["Y", "1b", 0, 0, 0.5], ["Pd", "1c", 0.5, 0.5, 0], ["Pd", "4i", 0, 0.5, 0.2307], ["Ge", "2h", 0.5, 0.5, 0.3677]], "relaxed_in": "r²SCAN", "starting_structure": "a calculated one from the Alexandria database"}, "ground_state": {"method": "r²SCAN", "program": "dft", "energy_above_hull_meV_per_atom": 62, "magnetic_order": "none"}, "notes_on_the_results": {"notes": ["The free electrons' plasma energy is 3.58 eV (3.6 across c and 3.4 along c). The mean ε₁ first rises through zero at 0.55 eV, but with an ε₂ of 54 that is too damped to count as a plasmon. The lowest zero that is sharp, or has little loss, is the plasmon at 12.83 eV.", "Up to 8 eV, the mean ε₂ of the transitions between bands has local peaks of 53 at 0.6 eV, 30 at 1.4 eV and 11 at 4.5 eV. It is already over 1 at 0.3 eV, the lowest energy that is looked at, so no onset is given. A clear window, in which it stays under 1 just above the plasmon, is looked for only where the plasmon lies under 5 eV.", "The absorption of a small sphere of it in water has no strong, clear peak between 0.5 and 5 eV, but rises to 65 μm² per μm³ by 5 eV. The sphere's plasmon needs ε₁ near −3.5 and a small ε₂.", "From 4.48 eV to 5.06 eV, ε₁ is negative for one polarisation and positive for another, and that is the widest of several such stretches. But to count as hyperbolic it has to be larger in size than ε₂ in both, and no such range is 0.05 eV wide. Within that stretch it comes nearest at 4.58 eV, where ε is −2.4 + 12i across c and 1.6 + 8.0i along c."]}, "run_times": {"this_property": ["r²SCAN single point with independent-particle optics (9 atoms, 384 k-points, 192-point k-mesh for the optics, 162 bands, k·p interpolation between the k-points): 2.0 min on 4 vCPUs (Intel Xeon)."]}}